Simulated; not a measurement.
{"formula": "V4AuGa", "space_group": "Cmmm", "property": "magnetocrystalline anisotropy and orbital moments", "method": {"name": "r²SCAN with spin–orbit coupling, in the projected form, by second variation, summed by tetrahedra, without the spins' canting", "program": "dft", "known_error": "On 20 ferromagnetic metals in our tests, given their measured structures and orders, it had the measured easy direction for 16 and the anisotropy constant within a factor of two for 10, but another order can reverse its sign. r²SCAN has no unique form for spins that can tilt. On 60 random magnets with small cells, in the DFT code but with smearing, older PAW data and coarser k-meshes, the spin–orbit part in its multicollinear form, which we trust less, differed from the projected form's by a median of 21%, and had the other sign for 6."}, "notes": ["With so heavy an element, second variation can be a third off a self-consistent result.", "The anisotropy is for 0 K, and includes the dipolar energy. We haven't tested the orbital moments against measurements.", "The remaining notes are on the crystal's structure and ground state.", "r²SCAN can give a metal moments that are too large, or that the real one lacks, and can choose the wrong order."], "caution": "The crystal's structure or ground state is in some doubt; see the notes after the results.", "values": {"anisotropy_constant_MJ_per_m3": 2.47, "anisotropy_energy_meV_per_magnetic_atom": 0.34, "easy_axis": "[1 0.39 0]", "hard_axis": "[3 −2 0]", "direction_is_clear_of_the_k_point_error": true, "orbital_moments_μB": {"spins along [1 0.39 0]": {"V1": -0.01, "V2": -0.003}, "spins along c": {"V1": -0.003, "V2": -0.014}}}, "structure": {"cell": {"a": 4.495, "b": 8.728, "c": 4.455}, "sites": [["V", "4i", 0, 0.3276, 0], ["V", "4j", 0, 0.181, 0.5], ["Au", "2a", 0, 0, 0], ["Ga", "2c", 0.5, 0, 0.5]], "relaxed_in": "r²SCAN", "starting_structure": "a calculated one from the Alexandria database"}, "ground_state": {"method": "r²SCAN", "program": "dft", "energy_above_hull_meV_per_atom": 116, "magnetic_order": "antiferromagnetic"}, "notes_on_the_results": {"notes": ["In the calculated order, spins are opposed in half of the V2–V2 pairs at 2.55 Å and in all of the V1–V2 pairs at 2.57 Å. An element's sites are numbered as they come in the structure. The real crystal's pattern can be another.", "Spin–orbit coupling is added to the collinear state by second variation. In r²SCAN the spin moments within atomic spheres are V1 ±1.42, V2 ±1.00 μB.", "The easiest direction is [1 0.39 0]. Spins along c cost 0.337 meV per magnetic atom more, and along [3 −2 0], the hardest, 0.683. The barrier between the first two is K = 2.47 MJ/m³, to within about 0.19 from the k-points and how they are summed. The order has less symmetry than the crystal, and this is for the domain whose spins are reversed by the shortest step along [1 −1 0] and kept by that along [110].", "In meV per magnetic atom, the energy along c less that along [1 0.39 0] is made of +0.279 from spin–orbit coupling in second variation with smearing, +0.051 from removing the smearing and +0.007 from the dipolar fields between the atoms (without a sample's shape). Half the change in each element's spin–orbit energy is V +0.023, Au +0.246, Ga −0.001. That splits what two elements cause together equally between them, and would add up to the first part if second order were exact.", "Orbital moments are means over a site's atoms, projected on orthogonalised (Löwdin) atomic orbitals, in second variation, and positive where parallel to the atom's spin.", "The dipolar part is summed over the spin density of the run without spin–orbit coupling. It leaves out each atom's field on itself, taking an atom to be all the points that lie nearest to it.", "In its projected form, r²SCAN sees the spin density only along the direction that is being tested, so a tilt of the spins away from that direction has no exchange field. Symmetry lets the spins cant when they lie along some of these directions. The projected form leaves out the energy of that canting, which can exceed the whole anisotropy, and reverse its sign.", "The finest k-mesh has 5,832 points. The directions' energies are summed on it by tetrahedra, which have no smearing but converge more slowly with the k-mesh. The density, the spin and orbital moments and the elements' shares have a Gaussian smearing of 0.1 eV. The PAW data and the cutoff, of 462 eV, are the defaults of the DFT code.", "The remaining notes are on the crystal's structure and ground state.", "In its magnetic order, a distortion strains the crystal by up to 0.2%, which is averaged out in the structure that is given."]}, "run_times": {"this_property": ["r²SCAN single point (12 atoms, 216 k-points, spin-polarised): 17 s on 8 vCPUs (Intel Xeon).", "NumPy and SciPy, dipolar sum over the spin density: 3 s on 8 vCPUs (Intel Xeon).", "r²SCAN single point with force-theorem magnetic anisotropy, continued from the converged state, 2 runs (12 atoms, 216 k-points, spin-polarised): 4.7 min (1,728-point k-mesh for the non-self-consistent bands) and 13 min (5,832-point k-mesh for the non-self-consistent bands) on 8 vCPUs (Intel Xeon).", "Together these used 2.4 vCPU-hours."]}}